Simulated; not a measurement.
{"formula": "HfNbGa6", "space_group": "P4/mmm", "property": "plasma frequency and Fermi velocity", "method": {"name": "r²SCAN", "program": "The DFT code and BoltzTraP2 26.3.1", "known_error": "In our tests on 28 metals, its plasma frequencies missed the measured ones by 13% in the median and were mostly too high, most of all in the magnets Fe and FeSn, at 1.7 and 2.6 times the measured."}, "notes": ["BoltzTraP2 interpolated the bands from 385 irreducible k-points. The sums over the Fermi surface are at 300 K, without spin–orbit coupling. The plasma frequency is Drude's, unscreened. All electrons are taken to have one mean free path λ, which isn't calculated. Correlations that make electrons heavier are left out."], "structure": {"cell": {"a": 3.818, "c": 8.895}, "sites": [["Hf", "1a", 0, 0, 0], ["Nb", "1d", 0.5, 0.5, 0.5], ["Ga", "1b", 0, 0, 0.5], ["Ga", "1c", 0.5, 0.5, 0], ["Ga", "4i", 0, 0.5, 0.2538]], "relaxed_in": "r²SCAN", "starting_structure": "a calculated one, made by putting other elements into a structure from the Materials Project or the Crystallography Open Database and relaxing it with the learned potential PET-OMat"}, "values": {"plasma_frequency_eV": 3.48, "rms_fermi_velocity_1e5_m_per_s": 6.78, "resistivity_times_mean_free_path_1e-16_ohm_m2": 28.5, "lowest_plasma_frequency_eV": 3.14, "highest_plasma_frequency_eV": 3.63, "resistivity_times_mean_free_path_along_best_axis_1e-16_ohm_m2": 26.0, "resistivity_times_mean_free_path_along_worst_axis_1e-16_ohm_m2": 35.2}, "ground_state": {"method": "r²SCAN", "program": "dft", "energy_above_hull_meV_per_atom": 0, "magnetic_order": "none"}, "notes_on_the_results": {"notes": ["The plasma frequency is 3.63 eV in the ab plane and 3.14 along c, with a root mean square of 3.48. On their own k-mesh, these sums have 0.16 states per eV and atom at the Fermi level.", "The resistivity times λ is 26.0 × 10⁻¹⁶ Ω m² in the ab plane and 35.2 along c, with a harmonic mean of 28.5."]}, "run_times": {"this_property": ["r²SCAN single point with band energies, 2 runs (8 atoms, 384 k-points): 17 s (bands at 72 k-points) and 19 s (bands at 164 k-points) on 4 vCPUs (AMD EPYC).", "r²SCAN single point with band energies, 3 runs (8 atoms, 384 k-points): from 9 s to 9 s (both of those: bands at 320 k-points) on 16 vCPUs (AMD EPYC), summing to 27 s.", "BoltzTraP2, band interpolation and Boltzmann transport, 3 runs (8 atoms, 3 bands): from 5 s (72 irreducible k-points) to 5 s (385 irreducible k-points) on 4 vCPUs (Intel Xeon), summing to 15 s.", "Together these used 11 vCPU-minutes."]}}